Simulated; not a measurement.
{"formula": "GdFe2", "space_group": "Fd-3m", "property": "phonon-limited electrical resistivity", "method": {"name": "Harmonic phonons and their coupling to each spin's electrons by linear response in PBEsol, without spin–orbit coupling, and then the Boltzmann equation with the spins held in the ground state's order, whose result our own script scales to the converged plasma energies", "program": "dft", "known_error": "It leaves out magnons and disorder of the spins, and in our tests it gave 0.24 to 0.79 times the measured resistivities of seven magnets that are ordered at 300 K, and Fe's current a polarisation of 21%, against 77% measured in a film (arXiv:2412.20531), but no crystal in those tests has f electrons among its bands."}, "notes": ["The mesh of phonons stands for a supercell 12 Å wide.", "The current is shared between the spins by Ziman's formula, as if only phonons scattered, and no collision flipped a spin.", "Magnons and disorder of the spins are left out. They add to the resistivity and mix the two spins' currents, the more so the nearer the ordering temperature is, which isn't calculated here. PBEsol treats the f electrons of Gd as ordinary band electrons, which is wrong where they are nearly localised.", "A magnet's phonons are interpolated plainly, with no correction from the mesh for the Fermi surface, which can put λ a fifth or more off.", "These numbers are for spins that are held in order, which can itself make directions differ. If the real crystal orders only below 300 K, or not at all, then at 300 K its current isn't polarised, and any disordered moments may scatter more than the phonons do.", "It's in PBEsol since we don't run r²SCAN's linear response on magnets.", "The remaining notes are on the crystal's structure and ground state.", "r²SCAN puts the magnetic metals Cr, Fe and Co too low in energy beside many of their compounds, so one that has been made can seem unstable, most of all where that element is among its competing phases.", "r²SCAN can give a metal moments that are too large, or that the real one lacks, and can choose the wrong order."], "caution": "Some of these results are doubtful; see the notes after them.", "structure": {"origin_choice": 2, "cell": {"a": 7.383}, "sites": [["Gd", "8a", 0.125, 0.125, 0.125], ["Fe", "16d", 0.5, 0.5, 0.5]], "relaxed_in": "r²SCAN", "starting_structure": "a calculated one from the Materials Project"}, "values": {"resistivity_300K_microohm_cm": 29, "current_weighted_mean_free_path_300K_nm": 4.2, "currents_spin_polarisation_towards_the_majority_percent": -6, "carriers_by_spin": {"majority": {"plasma_energy_eV": 2.6, "states_at_fermi_level_per_eV_per_atom": 0.42, "electron_phonon_coupling_lambda": 0.36, "transport_electron_phonon_coupling": 0.36}, "minority": {"plasma_energy_eV": 2.6, "states_at_fermi_level_per_eV_per_atom": 0.51, "electron_phonon_coupling_lambda": 0.32, "transport_electron_phonon_coupling": 0.32}}}, "measured": ["The measured Curie temperature is 802.5 K (quoted by Kokorina et al., arXiv:1907.09343, 2019)."], "ground_state": {"method": "r²SCAN", "program": "dft", "energy_above_hull_meV_per_atom": 8, "magnetic_order": "ferrimagnetic"}, "notes_on_the_results": {"notes": ["The values aren't for the structure given, but for the one to which it relaxes again in PBEsol, where its volume is 9.8% smaller. The moments within its atoms' spheres are 16% below the ground state's, and its net moment is 4.07 μB per formula unit, against the ground state's 3.36.", "Any mean free path isn't scaled to the converged plasma energies, and its convergence wasn't checked. With an eighth of the points on the mesh for the Fermi surface, the resistivity differs by under 1%. For any spin that carries much of the current, the full mesh's density of states is within 3% of the converged one. The phonons' own mesh wasn't refined. At q = (0.5, 0.5, 0.5) in the reciprocal axes of the cell that is given, where a distortion would double the primitive cell, the phonons are merely interpolated, so an instability there could be missed.", "In PBEsol the crystal relaxed again to a volume 10% smaller than the ground state's. So a difference from a value for the structure given may be partly the structure's."]}, "run_times": {"this_property": ["PBEsol single point, 2 runs (6 atoms, spin-polarised): 6 s (5×5×5 k-mesh) and 11 s (1,024 k-points) on 4 vCPUs (Intel Xeon).", "PBEsol relaxation (6 atoms, 7×7×7 k-mesh, spin-polarised, 6 steps): 9 s on 4 vCPUs (AMD EPYC).", "PBEsol DFPT electron–phonon coupling with its ground state and Boltzmann resistivity (6 atoms, 432 k-points, 16-point q-mesh, 8,192-point fine k- and q-mesh, spin-polarised): 20 min on 60 vCPUs (Intel Xeon).", "Together these used 20 vCPU-hours."]}}